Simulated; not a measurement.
{"fragment": "Ti(CH3)Cl", "formula": "TiCH3Cl", "face": "TiN(100)", "about": "Part of a network of reactions for the thermal atomic layer deposition of TiN on itself. The slab was cut from the crystal at rev-vdW-DF2's lattice (a = 4.230 Å), and is 6.4 Å thick, with its lowest 50% of atoms held and N and Ti outermost. In rev-vdW-DF2 it had the lowest surface energy of 6 endings with the film's own formula, of 6 low-index faces that aren't polar, each in its smallest cell. In rev-vdW-DF2's tests of this slab with Cl, CO and an adatom, a finer k-mesh than the energies' moved an energy of adsorption by up to 0.03 eV (1.4%), a wider cell (where the site was the same) by 0.010 eV (0.5%), and more held layers by 0.12 eV (6.2%), where the percentages are of those energies' mean size. Its low work function can bring the program's warning of density in the vacuum, but 7.5 Å more vacuum moved the energies of NH₃, NH₂ and Br by under 0.001 eV (0.1% of their binding). Vibrations are taken on a rigid slab, so by the reduced mass the stretch of a bond to one of its N, other than H's, can be a quarter or more too low.", "method": "Plane-wave PAW DFT. rev-vdW-DF2 made the structures and vibrations, from starts that learned potentials proposed, and r²SCAN+rVV10, optB88-vdW and RPBE are single points on those structures. optB88-vdW is close kin to rev-vdW-DF2, so their agreement shows little, and RPBE has no dispersion, so it binds large fragments too weakly. A star marks what is adsorbed. Each fragment is alone in its cell on a clean face, where a film that grows is crowded and rough. Energies are electronic, with no zero-point energy unless they say so. The slab is Ti48N48, with its lowest 48 atoms held, in a cell of 1.07 nm² by 22.5 Å, with a dipole correction. Its k-mesh is 2×2 shifted for structures and 3×3 for energies, which are extrapolated from a Gaussian smearing of 0.2 eV. Each energy had a search for lower electronic states. rev-vdW-DF2's also tested for a magnet, and the other methods have spin only where it found one. Free molecules and solids were relaxed in rev-vdW-DF2 too, in cells and meshes of their own, and each method has one cutoff for them and the slab. Atoms count as bonded within 1.22 times the sum of their covalent radii plus 0.1 Å, and hollows of different stacking aren't told apart. Wavenumbers are with the slab held still, so by the reduced mass the stretch of a bond to one of its atoms is too low, by up to about half where that atom is much the lighter.", "search": "The learned potential PET-MAD relaxed 112 starts, which were made by docking it at random sites. It then tried 64 changes to the lowest. Another learned potential relaxed 144 more starts. DFT relaxed 2 of the proposed structures.", "known_errors": ["Against 9 binding energies of H, O and small molecules on Ru, Rh and Ir, derived from measurements, the mean absolute error was 0.33 eV (29% of the mean size) in rev-vdW-DF2, 0.49 (43%) in r²SCAN+rVV10, 0.33 (29%) in optB88-vdW and 0.29 (25%) in RPBE. In rev-vdW-DF2, all of them were too strong. RPBE's error is mostly that of NH₃ and two alkanes, which it binds too weakly or not at all. In rev-vdW-DF2, 7 differences between them of over 0.2 eV (0.61 on average) were 25% off, and 100% had the right sign. So rev-vdW-DF2 missed our pass mark (0.2 eV and 25%, with differences under 50% off and 85% right in sign). Trends between faces are barely tested. No measured case had a halogen, a precursor or a large ligand, or was on Mo or a compound.", "In all 26 whole reactions that were checked against tabulated enthalpies (of metal halides, carbonyls and RuO₄), all four methods put the way from the gaseous precursor to the film too far uphill, by a mean 1.6 to 1.9 eV a molecule (47% to 57% of the mean size). Their spread doesn't show this error, and how it's shared among the steps is unknown.", "A random 75 early fragments were searched again, about three times as hard and from another seed. In rev-vdW-DF2 that found a state over 0.1 eV lower (3% of a mean formation energy) in 6 of them, by at most 0.8 eV. The larger ones among them had had about 50 to 65 starts on PET-MAD, where later ones have 112."], "formation_energy_eV": {"reaction": "Ti(solid) + CH4(g) + HCl(g) → Ti(CH3)Cl* + H2(g)", "rev-vdW-DF2": -1.43, "r²SCAN+rVV10": -1.72, "optB88-vdW": -1.63, "RPBE": -0.44, "range": "1.28 eV, 98% of their mean size (0.29 eV without RPBE)", "signs": "agree"}, "in_rev-vdW-DF2": {"bonded": "Ti to 1 N and 4 Ti; C to 1 Ti; Cl to 1 Ti", "bonds_to_the_slab_Å": {"Ti1–N(s)": [1.88], "Ti1–Ti(s)": [2.88, 2.94, 2.94, 2.95], "C2–Ti(s)": [2.47], "Cl6–Ti(s)": [2.66]}, "own_bonds_Å": {"Ti1–C2": 2.08, "C2–H3": 1.1, "C2–H4": 1.12, "C2–H5": 1.12, "Ti1–Cl6": 2.33}, "bader_charge_e": -0.11, "bader_charges_e": {"Ti1": 1.2, "C2": -0.57, "H3": 0.04, "H4": -0.03, "H5": -0.03, "Cl6": -0.71}, "work_function_eV": {"clean": 3.17, "with_it": 3.54}, "d_band_centre_of_the_bonded_atoms_when_clean_eV": 0.79, "largest_move_of_a_slab_atom_Å": 0.14, "wavenumbers_cm-1": "76 92 110 143 146 241 273 304 346 386 481 539 1076 1366 1389 2726 2797 3046", "poses_and_their_eV_above_it_on_the_structures_mesh": [["Ti to 1 N and 4 Ti; C to 1 Ti; Cl to 1 Ti", 0.0], ["Ti to 1 N and 4 Ti; C to 1 Ti; Cl to 1 Ti", 0.55]], "structure_Å": "Ti1 0.00 0.00 1.86; C2 1.96 0.39 2.42; H3 3.04 0.60 2.39; H4 1.49 1.22 3.00; H5 1.84 -0.57 2.99; Cl6 -2.17 -0.43 2.60; Ti(s) -2.20 -0.44 -0.06; Ti(s) -0.47 2.16 -0.09; Ti(s) 2.12 0.42 -0.04; Ti(s) 0.39 -2.17 -0.09; N(s) -0.05 -0.01 -0.02"}, "run_times": ["a search for a fragment's poses with the learned potential PET-MAD (102 atoms): 513 s on 16 vCPUs (AMD EPYC).", "relaxations with a learned potential, and not DFT (102 atoms): 22 s on one shared H100.", "rev-vdW-DF2 relaxation of a slab, 3 runs (96 to 102 atoms): 72 to 165 s each on 16 vCPUs (AMD EPYC, Intel Xeon).", "rev-vdW-DF2 single point on a slab, with a search for lower electronic states, 3 runs (96 to 102 atoms): 50 to 321 s each on 16 vCPUs (AMD EPYC, Intel Xeon).", "r²SCAN+rVV10 single point on a slab, with a search for lower electronic states, 2 runs (96 to 102 atoms): 131 to 340 s each on 16 vCPUs (AMD EPYC).", "optB88-vdW single point on a slab, with a search for lower electronic states, 2 runs (96 to 102 atoms): 100 to 105 s each on 16 vCPUs (Intel Xeon).", "RPBE single point on a slab, with a search for lower electronic states, 2 runs (96 to 102 atoms): 47 to 68 s each on 16 vCPUs (AMD EPYC, Intel Xeon).", "rev-vdW-DF2 force constants of an adsorbate by finite differences in the DFT code (102 atoms): 564 s on 16 vCPUs (AMD EPYC)."]}